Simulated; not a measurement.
{"formula": "La4Si2O7S3", "space_group": "I4_1/amd", "property": "vacancy", "of": {"defect": "La vacancy", "site": ["La", "16h", 0, 0.0124, 0.3424], "charge": 0}, "method": {"name": "r²SCAN supercell, relaxed in a fixed cell", "program": "dft", "known_error": "In 25 pure metals the vacancy's energy was 0.3 eV from the measured one on average and up to 1.1 eV off, and five vacancies other than O's in compounds with a gap were 0.2 to 1.1 eV too low; no alloy or metallic compound was checked, and of magnetic compounds only two oxides, whose O vacancies were 0.3 and 0.9 eV too high."}, "notes": ["It is in a supercell of 64 atoms that repeats every 11.2 Å.", "In the compound the chemical potential of La is at most its element's, and wherever it is lower, the vacancy costs less by as much.", "Only the neutral defect was calculated, though in a crystal with a gap a charged one may cost less.", "An element's sites are numbered in the order in which the structure lists them.", "The remaining notes are on the crystal's structure and ground state.", "The gap in r²SCAN is typically 20 to 30% too narrow, by our tests."], "caution": "Some of these results are doubtful; see the notes after them.", "values": {"formation_energy_with_its_atom_put_in_its_element_eV": 9.86, "the_same_with_no_atom_moved_eV": 12.03, "element_as": "double hcp La (space group P6_3/mmc)", "change_of_net_moment_muB": 1.0}, "structure": {"origin_choice": 2, "cell": {"a": 12.159, "c": 14.443}, "sites": [["La", "16g", 0.1709, 0.4209, 0.875], ["La", "16h", 0, 0.0124, 0.3424], ["Si", "16h", 0, 0.1266, 0.0977], ["O", "8e", 0, 0.25, 0.1435], ["O", "16h", 0, 0.0264, 0.1742], ["O", "32i", 0.1164, 0.11, 0.044], ["S", "4a", 0, 0.75, 0.125], ["S", "4b", 0, 0.25, 0.375], ["S", "16f", 0.3506, 0, 0]], "relaxed_in": "r²SCAN", "starting_structure": "a measured one from the Crystallography Open Database"}, "ground_state": {"method": "r²SCAN", "program": "dft", "energy_above_hull_meV_per_atom": 0, "magnetic_order": "none"}, "notes_on_the_results": {"notes": ["Of the sites that DFT relaxed, the cheapest is La2. In the unrelaxed cell, electrons or holes crowd the bands, for which our own rough estimate has taken 0.12 eV off. Without such corrections, relaxing gains 2.29 eV.", "Relaxing moves the nearest atoms: 3 O by 0.13 to 0.37 Å outwards; 2 S by between 0.75 Å inwards and 0.24 Å outwards. The distances that shorten by 0.4 Å or more, to under 3.6 Å, are 1 S–S from 3.98 to 1.99 Å, 1 La–O from 3.27 to 2.86 Å and 1 O–S from 3.86 to 3.29 Å. One further S atom moves by 1.0 Å.", "The crystal's gap in r²SCAN is 2.98 eV, and the vacancy leaves 2.0 empty states in it, about 2.2 eV above the valence band, and 1.0 empty states about 0.2 eV above the valence band.", "Many real oxides, nitrides and halides trap a hole on one or two anions beside a cation's vacancy, and a functional without exact exchange tends to spread it. So such a vacancy's empty levels may lie much deeper in the gap, and nothing here shows that it is a shallow acceptor.", "One S lies 6.9 Å away, about as far as the supercell reaches, yet its bond to one O, which is 5.7 Å from the defect, goes from 3.29 to 3.42 Å. So the distortion may be that of the defect and its copies together, and a lone one's may differ. A learned potential (PET-OMat) gave DFT its first guess. It also pushed the atoms around this vacancy to look for other minima, and the lowest that it reached in that way led DFT to the form that counts. Such a search can miss a still lower one. Eight further starting structures for DFT, on one of the sites, had a new bond between two of the vacancy's anions, or one anion moved into the empty site. Those gave no clearly lower form. Also relaxed: La2 from a starting structure with an anion in the empty site, 0.02 eV higher (its largest move is S's 2.18 Å and its shortest new contact is S–S at 1.99 Å); La2 from the undistorted crystal, 0.06 eV higher (its largest move is O's 0.33 Å); La2 from a starting structure with bonded anions, 0.24 eV higher (its largest move is S's 0.84 Å and its shortest new contact is S–S at 2.06 Å); La2 from a starting structure with an anion in the empty site, 1.17 eV higher; La2 from a starting structure with bonded anions, 1.75 eV higher. A further site was relaxed only with that potential, which can't rule out La1."]}, "run_times": {"this_property": ["The learned potential PET-OMat, relaxations of a supercell with a vacancy (63 atoms, 2 defect positions): 79 s on 16 vCPUs (AMD EPYC).", "r²SCAN relaxation in a fixed cell, 21 runs (2×2×2 k-mesh): from 25 s (63 atoms, 8 steps) to 4.4 min (63 atoms, spin-polarised, 10 steps) on 16 vCPUs, summing to 36 min.", "r²SCAN single point, 25 runs: from 16 s (64 atoms, 16 k-points) to 2.1 min (63 atoms, 16 k-points, spin-polarised) on 16 vCPUs, summing to 24 min.", "r²SCAN single point (64 atoms, 2×2×2 k-mesh): 18 s on 4 vCPUs (AMD EPYC 9R45).", "Together these used 16 vCPU-hours.", "Its runs, timed or not, include those on the perfect crystal, but not any shared ones behind its element's energy."]}}